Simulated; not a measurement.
{"formula": "Sr2GeO4", "space_group": "Pna2_1", "property": "point defect", "of": {"defect": "interstitial H"}, "method": {"name": "DD-RSH-CAM supercell at one k-point, with the atoms held where r²SCAN left them after a search in PBEsol, and corrected for its size", "program": "VASP 6.6.1, with our DFT code for the band gap and the permittivities, and pydefect 0.10.1 for the correction", "known_error": "Hydrogen's levels were 0.13 eV from measured ones on average in eight semiconductors, though in wide gaps it came out deep where a shallow state is also seen."}, "notes": ["Charges from +1 to −1 were calculated, in a supercell of 112 atoms whose images lie 11.5 Å apart. There, at one mean-value k-point, away from Γ, VASP relaxed eleven defect structures with PBEsol, and then, with r²SCAN, the best at each charge that the defect held. A relaxation stops, often at its first step in the second functional, once it is predicted to gain under 4 meV more in the first or 8 meV in the second, and that gain is counted. One that runs out of steps may have up to 50 meV left. The size correction (after Kumagai and Oba) uses a static permittivity of 12.1 to 13.5 by axis.", "VASP then ran DD-RSH-CAM on four of the defect's structures and on the perfect cell, with the atoms held. Those are the states that were stable in r²SCAN or might become so, and the hybrid hasn't tested any other charge. The valence-band top is the perfect cell's highest level, moved by r²SCAN's step from its k-point to the true top, and the gap of 7.4 eV is DD-RSH-CAM's by our DFT code. DD-RSH-CAM's share of exact exchange falls from 100% at short range to 31% at long range, which is the inverse of the crystal's electronic permittivity, and is half way between at 0.3 Å.", "Only its likeliest places were calculated, so a lower one may have been missed. Only the nearest neighbours are listed, so longer bonds may be left out.", "In our tests on nine oxides of Zn, Cd or main-group metals, DD-RSH-CAM's gap was always wider than the measured one, by 0.7 eV on average. So this gap may be too wide, and levels may lie nearer one edge or both than is given.", "The remaining notes are on the crystal's structure and ground state.", "The gap in r²SCAN is typically 20 to 30% too narrow, by our tests."], "caution": "Some of these results are doubtful; see the notes after them.", "values": {"host_band_gap_eV": 7.38, "stable_charges": [1, -1], "transition_levels": [{"charges": "+1/-1", "above_valence_band_eV": 5.47, "below_conduction_band_eV": 1.92}]}, "structure": {"cell": {"a": 14.306, "b": 5.877, "c": 9.936}, "sites": [["Sr", "4a", 0.0442, 0.2237, 0], ["Sr", "4a", 0.1209, 0.203, 0.3672], ["Sr", "4a", 0.1286, 0.728, 0.7721], ["Sr", "4a", 0.2035, 0.7088, 0.142], ["Ge", "4a", 0.0207, 0.2723, 0.6536], ["Ge", "4a", 0.2355, 0.7188, 0.486], ["O", "4a", 0.005, 0.0458, 0.7651], ["O", "4a", 0.0301, 0.4782, 0.2221], ["O", "4a", 0.0433, 0.7865, 0.0051], ["O", "4a", 0.1232, 0.82, 0.5186], ["O", "4a", 0.1364, 0.3313, 0.6134], ["O", "4a", 0.2025, 0.1444, 0.135], ["O", "4a", 0.2038, 0.4652, 0.9305], ["O", "4a", 0.2478, 0.5074, 0.3624]], "relaxed_in": "r²SCAN", "starting_structure": "a calculated one from the Materials Project"}, "ground_state": {"method": "r²SCAN", "program": "our DFT code", "energy_above_hull_meV_per_atom": 0, "magnetic_order": "none"}, "notes_on_the_results": {"notes": ["As the Fermi level rises through the gap, the defect's charge goes from +1 to −1. (+1/−1) lies 5.47 eV above the valence-band top and 1.92 eV below the conduction-band bottom. It takes more than one electron at once (negative U), and there the charge 0 lies 1.20 eV higher.", "Counting from the valence-band top, the study from r²SCAN's energies, in HSE06's gap of 5.5 eV, has (+1/−1) at 3.84 eV. That puts (+1/−1) 1.63 eV below HSE06's conduction-band bottom.", "At a charge of +1, it has 1 O at 1.04 Å. At a charge of −1, it has 1 Ge at 1.67 Å and 1 Sr at 2.41 Å.", "At a charge of −1, DD-RSH-CAM leaves a force of 0.9 eV/Å, net of any in the perfect cell, on an atom, so that state might gain up to some tenths of an eV by relaxing."]}, "run_times": {"this_property": ["Our DFT code, r²SCAN DFPT permittivity and Born charges with their ground state (56 atoms, 12 k-points, further k-points of its own for the field's response): 85 s on 16 vCPUs (AMD EPYC).", "Our DFT code, RPA@r²SCAN dielectric matrix at one q-point with its ground state (56 atoms, 2 k-points, 3,485 empty bands, 100 eV screening cutoff): 8.3 min on 16 vCPUs (AMD EPYC).", "Our DFT code, DD-RSH-CAM single point (56 atoms, 8 k-points): 4.7 min on 32 vCPUs (AMD EPYC).", "Our DFT code, r²SCAN single point (56 atoms, 12 k-points): 36 s on 4 vCPUs (AMD EPYC).", "Our DFT code, HSE06 single point (56 atoms, 8 k-points): 2.8 min on 32 vCPUs (AMD EPYC).", "Our DFT code, r²SCAN single point with band energies (56 atoms, 30 k-points, bands at 4 k-points): 22 s on 16 vCPUs (AMD EPYC).", "Our DFT code, r²SCAN DFPT Γ-point phonons, permittivity and Born charges with their ground state (56 atoms, 12 k-points, further k-points of its own for the field's response): 6.8 min on 16 vCPUs (AMD EPYC).", "pydefect, finite-size charge corrections, 17 runs: 2 to 3 s each on 4 vCPUs, summing to 42 s.", "Its runs, timed or not, include those on the perfect crystal, and the semilocal search for the defect's structures."]}}